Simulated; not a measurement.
{"formula": "Ce2PdGa12", "space_group": "P4/nbm", "property": "magnetic moments under pressure", "method": {"name": "r²SCAN, from cells of slightly less and more volume with the shape and atoms relaxed, at 0 K", "program": "dft", "known_error": "In our tests of r²SCAN on three strongly magnetic metals, the net moment's fall with pressure was within 12% of the measured one in two of them, but three times too small in YFe₂, and in 29 crystals whose d ln m/d ln V was 1 or more, another meta-GGA found no magnetic order in half, and typically differed by a factor of two in the rest."}, "notes": ["The remaining notes are on the crystal's structure and ground state.", "r²SCAN leaves the 4f electron of trivalent Ce at the Fermi level, which can make an insulator a metal. A partly filled 4f shell has several states in r²SCAN, and a calculation can end in one that is up to 0.1 eV per atom above the lowest.", "r²SCAN can give a metal moments that are too large, or that the real one lacks, and can choose the wrong order."], "caution": "Some of these results are doubtful; see the notes after them.", "structure": {"origin_choice": 2, "cell": {"a": 6.112, "c": 15.432}, "sites": [["Ce", "4h", 0.75, 0.25, 0.2448], ["Pd", "2c", 0.75, 0.25, 0], ["Ga", "4g", 0.25, 0.25, 0.1842], ["Ga", "4g", 0.25, 0.25, 0.3428], ["Ga", "8m", 0.0002, 0.9998, 0.0881], ["Ga", "8m", 0.0707, 0.9293, 0.5712]], "relaxed_in": "r²SCAN", "starting_structure": "a measured one from the Crystallography Open Database"}, "values": {"log_moment_slope_with_log_volume": null, "hydrostatic_bulk_modulus_GPa": null}, "ground_state": {"method": "r²SCAN", "program": "dft", "energy_above_hull_meV_per_atom": 3, "magnetic_order": "antiferromagnetic"}, "notes_on_the_results": {"notes": ["Under pressure the energy jumps in a strained cell, as it does where the electrons end in another state, so no slope is given.", "Its elastic constants didn't settle whether the structure is mechanically stable, and these results are for it with its symmetry kept."]}, "run_times": {"this_property": ["r²SCAN relaxation in a fixed cell, 5 runs (60 atoms, 100 k-points, spin-polarised): from 47 min (7 steps) to 82 min (5 steps) on 16 vCPUs, summing to 5.3 h.", "r²SCAN relaxation in a fixed cell, 2 runs (60 atoms, 100 k-points, spin-polarised): 3.4 h (6 steps) and 9.8 h (19 steps) on 32 vCPUs (Intel Xeon).", "Together these used 506 vCPU-hours."]}}